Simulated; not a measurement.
{"formula": "Gd2IrAl4Ge2", "space_group": "I4/mmm", "property": "Mössbauer parameters", "of": {"nucleus": "155Gd"}, "method": {"name": "r²SCAN", "program": "dft", "known_error": "In our tests its isomer shifts missed 17 measured ones by 0.02 mm/s on average, of a range of 0.7."}, "notes": ["The parameters are for atoms at rest. Velocities are for the γ ray of 86.5 keV. The coupling is eQVzz, for the ground level's tabulated quadrupole moment Q of +1270 mb (Stone, IAEA, INDC(NDS)-0833, 2021).", "The isomer shift is against a source in SmPd₃, from the density at the nucleus by a straight line that is fitted to the measured shifts of 17 sites. Thirteen of those sites are in closely related silicides, and none is in an oxide. In our tests on three metals, Vzz was 0.4 to 1.6 times the measured one.", "Spin–orbit coupling is left out, which can move the gradients at and beside Gd and Ir. In our tests it moved some heavy elements' by next to nothing, and Bi's in Bi₂Se₃ by over half.", "The gradients are those of the magnetic state, whose order, uneven filling of the orbitals or slight distortion can give a site a gradient or an asymmetry that the structure's symmetry forbids.", "The remaining notes are on the crystal's structure and ground state.", "r²SCAN can choose the wrong magnetic order in a metal."], "values": {"sites": {"Gd": {"isomer_shift_mm_per_s": 0.56, "quadrupole_coupling_mm_per_s": 0.61, "Vzz_1e21_V_per_m2": 1.39, "asymmetry": 0.35, "Vzz_axis": "along c (towards a neighbouring Ge)"}}}, "structure": {"cell": {"a": 4.219, "c": 19.659}, "sites": [["Gd", "4e", 0, 0, 0.1842], ["Ir", "2a", 0, 0, 0], ["Al", "8g", 0, 0.5, 0.0679], ["Ge", "4e", 0, 0, 0.3377]], "relaxed_in": "r²SCAN", "starting_structure": "a calculated one, made by putting other elements into a structure from the Materials Project or the Crystallography Open Database and relaxing it with the learned potential PET-OMat"}, "ground_state": {"method": "r²SCAN", "program": "dft", "energy_above_hull_meV_per_atom": 0, "magnetic_order": "antiferromagnetic"}, "notes_on_the_results": {"notes": ["No hyperfine field is given, since in our tests at Eu and Gd its contact part was 3 to 8 times the whole measured field."]}, "run_times": {"this_property": ["r²SCAN single point with electric field gradients, 2 runs (18 atoms, spin-polarised): 99 s (280 k-points) and 4.2 min (576 k-points) on 16 vCPUs (Intel Xeon)."]}}